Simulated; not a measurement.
{"formula": "Ca2NpS4", "space_group": "Pbam", "property": "refractive index and optical absorption", "method": {"name": "r²SCAN by independent particles, moved to HSE06's gap, without excitons, local fields, phonons or spin–orbit coupling", "program": "dft", "known_error": "We have no test on magnets, and in our tests on 54 other crystals with direct gaps over 1.2 eV, it missed the refractive index measured below the gap by 3% on average."}, "notes": ["Spin–orbit coupling, which is left out, splits a partly filled f shell, and may change the gap and this spectrum markedly.", "The onsets share the error of HSE06's gap. We have no test on such magnets, and in our tests on four magnetic dioxides of actinides HSE06 missed the measured gap by 0.3 eV on average.", "Coordinates of k are in the reciprocal axes of the conventional cell.", "The remaining notes are on the crystal's structure and ground state.", "A partly filled 5f shell has several states in r²SCAN, and a calculation can end in one that is up to 0.1 eV per atom above the lowest, with another gap and another ranking of the magnetic orders.", "The ground state's moments on neptunium are the spins alone, without the orbital moments that spin–orbit coupling brings. The real moments on neptunium, and their order, may be quite different, or they may vanish.", "r²SCAN puts the filled 5f levels of neptunium too high and the empty ones too low, so the real gap may be much wider than r²SCAN's.", "r²SCAN can choose the wrong magnetic order, or give one to a crystal that really has none."], "caution": "Some of these results are doubtful; see the notes after them.", "structure": {"cell": {"a": 7.033, "b": 11.957, "c": 4.062}, "sites": [["Ca", "4g", 0.0874, 0.3164, 0], ["Np", "2b", 0, 0, 0.5], ["S", "4g", 0.2476, 0.045, 0], ["S", "4h", 0.13, 0.7912, 0.5]], "relaxed_in": "r²SCAN", "starting_structure": "a calculated one from the Alexandria database"}, "values": {"refractive_index_at_long_wavelengths": 2.28, "electronic_permittivity": 5.18, "refractive_index_at_589_nm": 2.4, "refractive_index_at_589_nm_by_polarisation": {"along a": 2.34, "along b": 2.41, "along c": 2.45}, "birefringence_at_long_wavelengths": 0.074, "birefringence_at_589_nm": 0.112, "abbe_number": null, "onset_of_direct_absorption_at_1_per_μm_eV": 2.61, "onset_above_band_gap_eV": 0.17, "onset_of_direct_absorption_at_10_per_μm_eV": 3.05, "direct_absorption_at_589_nm_per_μm": 0, "efficiency_of_an_ideal_solar_cell_0.5_μm_thick_by_direct_absorption_percent": 9.8}, "ground_state": {"method": "r²SCAN", "program": "dft", "energy_above_hull_meV_per_atom": 53, "magnetic_order": "ferromagnetic", "kind_of_order_is_decided_in_this_method": false}, "notes_on_the_results": {"notes": ["Every transition is moved up by 1.67 eV, which makes the least direct gap 2.46 eV, as in HSE06. That is also its band gap, to within 0.02 eV.", "The transition across r²SCAN's least direct gap, at the zone-boundary point k = (0, 0, 0.5), is forbidden or nearly so: its Kane energy 2|p|²/m is under 0.01 eV. The first transition at that point whose mean Kane energy is 1 eV or more lies 1.75 eV higher.", "Some polarisation reaches 1 per μm at 2.56 eV, and at 2.71 eV all of them do, a spread of 0.15 eV. By axis, it is first reached at 2.68 eV along a, 2.56 eV along b and 2.71 eV along c.", "Up to 9 eV, the mean ε₂, smoothed by 0.1 eV, has peaks of 1.5 at 3.1 eV and 6.6 at 8.3 eV.", "The mean index rises by 0.1688 from 656 to 486 nm, for an Abbe number of 8.3, which doesn't count, since the crystal absorbs at or near those wavelengths.", "Sunlight (AM1.5G) offers 6.9 mA/cm² above the band gap of 2.45 eV, of which a film 500 nm thick on a mirror, with no reflection at its front, absorbs 5.0. With only the radiative loss of a perfect absorber with that gap, a film's efficiency would be 9.8%. That is as uncertain as the absorption near the edge.", "The shift exceeds the gap that it corrects, so the strength of the absorption near the edge is uncertain. Where that absorption is strong, the index is uncertain too, even at long wavelengths. In a magnet one shift for all transitions is crude, and those within an ion's own shell, which colour many such crystals, are missing. With Np, spin–orbit coupling could lower the edge by anything from almost nothing to about 1.2 eV, and no value from this spectrum is corrected for that. If p, d or f levels of Np form a band edge, spin–orbit coupling mixes them, which can brighten a weak or forbidden transition, though not one that parity forbids, and can shrink the spread between polarisations. r²SCAN misplaces the f levels of Np, so the transitions from or to them are unreliable.", "The remaining notes are on the crystal's structure and ground state.", "The magnetic order is undecided, since the lowest states are too close to rank with confidence.", "The gap depends on the order: in r²SCAN and on the same k-points, another state, with opposed spins and no net moment, has a gap that is 0.12 eV wider."]}, "run_times": {"this_property": ["HSE06 single point with band energies, 2 runs (14 atoms, 30 k-points, bands at 6 k-points, spin-polarised): 6.6 to 8.1 min each on 16 vCPUs (Intel Xeon).", "PBEsol+U single point, 2 runs (14 atoms, 8 k-points, spin-polarised): 21 s to 3.1 min each on 4 vCPUs (Intel Xeon).", "PBEsol+U search for the lowest filling of the orbitals (14 atoms, 8 k-points, spin-polarised, light settings): 5.8 min on 4 vCPUs (Intel Xeon).", "r²SCAN single point with independent-particle optics, 2 runs (14 atoms, 112 k-points, spin-polarised): 80 s (1 k-point for the optics, 66 empty bands) and 11 min (107 empty bands, k·p interpolation between the k-points) on 16 vCPUs (Intel Xeon).", "Together these used 7.8 vCPU-hours."]}}